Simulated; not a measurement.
{"formula": "Ca2MgSi2O7", "space_group": "P-42_1m", "property": "relaxed structure and ground state", "method": {"name": "LDA", "program": "dft", "in_general": "The crystal is relaxed with density functional theory in a plane-wave PAW code, using LDA, the local density approximation, with spin. DFT starts from a learned potential's guess (PET-MAD or PET-OMat) where that lies near the starting structure, and from the starting structure too where the guess goes far. A few collinear magnetic orders are tried wherever a moment survives, and the relaxation keeps the starting symmetry unless such an order lowers it. All this is at 0 K, for perfectly ordered crystals, without zero-point energy, spin–orbit coupling, a Hubbard U or long-range dispersion forces.", "caveats": ["Its PAW files were made for PBE, and in tests two programs' LDA formation energies typically differed by 0.01 eV per atom, and by 0.02 in oxides."]}, "values": {"volume_Å3_per_atom": 12.17, "density_g_per_cm3": 3.1, "formation_energy_eV_per_atom": -3.299, "band_gap_eV": 4.58, "least_direct_gap_eV": 5.05, "magnetic_order": "none"}, "structure": {"cell": {"a": 7.72, "c": 4.902}, "sites": [["Ca", "4e", 0.1673, 0.6673, 0.4954], ["Mg", "2a", 0, 0, 0], ["Si", "4e", 0.3583, 0.8583, 0.0694], ["O", "2c", 0, 0.5, 0.8101], ["O", "4e", 0.3583, 0.8583, 0.7435], ["O", "8f", 0.0822, 0.1829, 0.7764]], "relaxed_in": "LDA", "starting_structure": "a calculated one from the Materials Project", "before_relaxation": {"space_group": "P-42_1m", "cell": {"a": 7.908, "c": 5.053}, "sites": [["Ca", "4e", 0.1699, 0.6699, 0.4973], ["Mg", "2a", 0, 0, 0], ["Si", "4e", 0.3591, 0.8591, 0.0693], ["O", "2c", 0, 0.5, 0.8135], ["O", "4e", 0.3573, 0.8573, 0.7495], ["O", "8f", 0.082, 0.1848, 0.7809]]}}, "notes_on_the_results": {"notes": ["Relaxed Ca₂MgSi₂O₇: space group P-42_1m, 24 atoms in the primitive cell, 12.17 Å³ per atom, 3.10 g/cm³", "Neighbours: Ca has 8 O at 2.35 to 2.67 Å. Mg has 4 O at 1.90 Å [MgO₄ tetrahedron]. Si has 4 O (1 at 1.60, 2 at 1.62 and 1 at 1.66 Å) [SiO₄ tetrahedron, angles 101 to 118°]. O1 has 2 Si at 1.66 Å (138° apart) and 2 Ca at 2.39 Å. O2 has 1 Si at 1.60 Å and 3 Ca (1 at 2.41 and 2 at 2.67 Å). O3 has 1 Si at 1.62 Å, 1 Mg at 1.90 Å and 2 Ca at 2.35 and 2.64 Å. The shortest Ca–Si distance is 2.95 Å, Mg–Si 2.99 Å, Si–Si 3.09 Å, Ca–Ca 3.65 Å and Ca–Mg 3.76 Å.", "Formation energy: −3.299 eV per atom, from fcc Ca (space group Fm-3m), hcp Mg (space group P6_3/mmc), Si (space group Fd-3m) and O₂ molecules.", "Magnetism: no moments survive from a start with parallel spins.", "Band gap (LDA): 4.58 eV, indirect, from Z to Γ. The least direct gap is 5.05 eV, at Γ."]}, "run_times": {"this_calculation": ["The learned potential PET-MAD, first guess at the structure, which DFT may not use (24 atoms): 12 s on 4 vCPUs (Intel Xeon).", "LDA single point, 2 runs (24 atoms): 22 s (128 k-points) and 23 s (45 k-points, spin-polarised) on 4 vCPUs.", "LDA relaxation (24 atoms, 45 k-points, 7 steps): 48 s on 4 vCPUs (AMD EPYC).", "LDA single point with band energies, 2 runs (24 atoms, 45 k-points): 15 s (bands at 13 k-points) and 28 s (bands at 43 k-points) on 4 vCPUs (AMD EPYC).", "Together these used 9.9 vCPU-minutes."]}}